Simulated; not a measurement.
{"formula": "NbMo4", "space_group": "C2/m", "property": "relaxed structure and formation energy", "method": {"name": "r²SCAN", "program": "dft", "known_error": "On alloys and other crystals with few anions or none in our tests, it missed measured formation enthalpies by 0.05 eV per atom and volumes by 1.5% on average. Its competing phases and elements may have used one too. Put on one zero, their energies agreed within 0.13 meV per atom in nine of ten, but about one magnetic run in fifty ended in another state."}, "notes": ["A learned potential took the relaxation's first steps, and DFT finished it. No distortion of lower symmetry was looked for, except any that an order of spins or orbitals brings, so the crystal may be unstable against one.", "The hull is built from a list of measured and predicted phases of these elements, in the same method. Most of those were relaxed by a learned potential and then loosely by DFT, which in a few left the potential's cell as it was.", "In our tests the cohesive energies of 22 transition metals missed by 0.4 eV per atom on average, and a compound carries its elements' errors in proportion.", "The states at the Fermi level are averaged over about 0.1 eV.", "A label such as Mo1 counts that element's sites, in the structure's order.", "The formation energy is relative to bcc Nb and bcc Mo.", "Our list of phases has no other structure of this formula, so none was compared."], "structure": {"cell": {"a": 13.07, "b": 4.491, "c": 2.76, "beta": 97.99}, "sites": [["Nb", "2a", 0, 0, 0], ["Mo", "4i", 0.2012, 0, 0.7964], ["Mo", "4i", 0.3978, 0, 0.5977]], "relaxed_in": "r²SCAN", "before_relaxation": {"source": "a calculated one from the Alexandria database", "space_group": "C2/m", "cell": {"a": 13.12, "b": 4.511, "c": 2.774, "beta": 97.96}, "sites": [["Nb", "2a", 0, 0, 0], ["Mo", "4i", 0.2012, 0, 0.7964], ["Mo", "4i", 0.3979, 0, 0.5976]]}}, "values": {"formation_energy_eV_per_atom": -0.058, "energy_above_hull_meV_per_atom": 14, "cohesive_energy_eV_per_atom": 5.85, "band_gap_eV": 0.0, "states_at_fermi_level_per_eV_per_atom": 0.49, "unenhanced_sommerfeld_coefficient_mJ_per_K2_per_mol_of_atoms": 1.15, "density_g_per_cm3": 9.87, "volume_Å3_per_atom": 16.04, "magnetic_order": "none", "dimensions_of_bonding": 3, "is_polar": false, "nearest_neighbours_Å": {"Mo–Mo": 2.7, "Nb–Nb": 2.76}, "neighbours": {"Nb": "2 Nb at 2.76 Å and 12 Mo (6 at 2.76 to 2.77 and 6 at 3.18 to 3.19 Å)", "Mo1": "12 Mo (7 at 2.70 to 2.76 and 5 at 3.15 to 3.18 Å) and 2 Nb at 2.76 and 3.18 Å", "Mo2": "10 Mo (6 at 2.70 to 2.80 and 4 at 3.15 to 3.23 Å) and 4 Nb (2 at 2.77 and 2 at 3.19 Å)"}, "lowest_mixture_of_other_formulas": [{"formula": "NbMo3", "space_group": "Fm-3m", "share_of_atoms": 0.6, "formation_energy_eV_per_atom": -0.089, "structure_is_from": "OQMD"}, {"formula": "NbMo7", "space_group": "P4/mmm", "share_of_atoms": 0.4, "formation_energy_eV_per_atom": -0.048, "structure_is_from": "OQMD"}], "energy_above_that_mixture_meV_per_atom": 14}, "measured": ["Measured on Nb0.2Mo0.8 (alloy, bcc, Im-3m): Sommerfeld coefficient 1.49 mJ/(K²·mol of atoms)."], "notes_on_the_results": {"notes": ["The relaxed crystal is itself among the listed phases, one from Alexandria.", "No lower state came from starting with parallel spins."]}, "run_times": {"relaxation_and_ground_state": ["The learned potential PET-MAD, first guess at the structure, which DFT may not use (5 atoms): 14 s on 4 vCPUs (Intel Xeon).", "r²SCAN single point, 5 runs (5 atoms): from 7 s (120 k-points, spin-polarised) to 15 s (1,080 k-points) on 4 vCPUs (AMD EPYC), summing to 50 s.", "r²SCAN relaxation, 2 runs (5 atoms): 5 s (480 k-points, 6 steps) and 10 s (1,080 k-points, 4 steps) on 16 vCPUs (AMD EPYC).", "r²SCAN single point with band energies (5 atoms, 594 k-points, bands at 690 k-points): 9 s on 16 vCPUs (AMD EPYC).", "Together these used 11 vCPU-minutes."]}}